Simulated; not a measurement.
{"formula": "BaSrMgSe3", "space_group": "Pnma", "property": "orbital make-up of the electronic states", "method": {"name": "r²SCAN+rVV10, with Löwdin's projections of the states", "program": "our DFT code", "known_error": "In our tests on 61 crystals, our DFT code and VASP agreed within 0.05 eV on a centre and 1 point on a share nine times in ten, but another choice of orbitals often changes a share by 10 to 60% of itself, and typically moves a centre by 0.1 eV, or by 0.3 for an early metal's d and 0.7 for a metal's p."}, "notes": ["Our DFT code projects the states on free atoms' orbitals, made orthogonal by Löwdin's method, and our own script averages over energy, so counts and shares are approximate.", "A shell's centre is the mean energy of the middle 80% of its filled states, over all its element's atoms, and its marks are the means around their 10% and 90% points. Its count includes its share of the bonds, so a formally empty shell has one too.", "Energies are from the valence-band top, and states are counted down to −17 eV. A shell may have gaps between its marks, so its centre is a mean and needn't be a level. Weight in a distant band can pull a mark far out, and the centre too.", "The shares of the highest filled and the lowest empty state are means over any states that are degenerate with them. Those within 0.3 eV can differ, since a flatter band nearby can outweigh that state.", "The rest of the states lies in shells that aren't named, such as most elements' outer s, or in no orbital, as between the atoms. Most metals' empty p shells aren't projected on, so their neighbours' counts and shares take in part of that weight.", "The empty d shells of Ba and Sr are projected on for the shares, and not for the counts.", "The d shells of Ba and Sr are wide enough to take in part of the neighbours' states, so their weight in the filled states can be too high.", "These states are calculated without spin–orbit coupling, which would split Ba 5p and Se 4p.", "The remaining notes are on the crystal's structure and ground state.", "The gap in r²SCAN+rVV10 is typically 20 to 30% too narrow, by our tests."], "values": {"filled_shells": {"Ba 5p": {"electrons_per_atom": 6.0, "centre_eV": -12.21, "lower_mark_eV": -12.8, "upper_mark_eV": -11.1}, "Se 4p": {"electrons_per_atom": 5.4, "centre_eV": -1.39, "lower_mark_eV": -2.8, "upper_mark_eV": -0.4}}, "shares_within_0.3_eV_of_the_valence_band_top_percent": {"Se 4p": 91, "Ba 5d": 3, "Sr 4d": 3, "the rest": 3}, "shares_within_0.3_eV_of_the_conduction_band_bottom_percent": {"Ba 5d": 44, "Sr 4d": 39, "Se 4p": 5, "the rest": 11}, "shares_of_the_highest_filled_state_percent": {"Se 4p": 95, "Ba 5d": 2, "Sr 4d": 1, "the rest": 2}, "shares_of_the_lowest_empty_state_percent": {"Sr 4d": 45, "Ba 5d": 42, "Se 4p": 3, "the rest": 10}}, "structure": {"cell": {"a": 9.061, "b": 4.327, "c": 17.798}, "sites": [["Ba", "4c", 0.233, 0.25, 0.0419], ["Sr", "4c", 0.0765, 0.25, 0.7816], ["Mg", "4c", 0.125, 0.25, 0.3656], ["Se", "4c", 0.013, 0.25, 0.5996], ["Se", "4c", 0.1841, 0.25, 0.2265], ["Se", "4c", 0.3813, 0.25, 0.4208]], "relaxed_in": "r²SCAN+rVV10", "starting_structure": "a calculated one from the Open Quantum Materials Database"}, "ground_state": {"method": "r²SCAN+rVV10", "program": "our DFT code", "energy_above_hull_meV_per_atom": 30, "magnetic_order": "none"}, "notes_on_the_results": {"notes": ["The highest energy at which Ba 5p holds most of the states is −12.05 eV, with no empty range between that and the next filled states."]}, "run_times": {"this_property": ["Our DFT code, r²SCAN+rVV10 single point with density of states, 2 runs (24 atoms, 54 k-points, 312-point k-mesh for the density of states): 85 s to 1.7 min each on 16 vCPUs (AMD EPYC).", "Of these, the runs added for the analysis of the shells (methods run: r²SCAN+rVV10) used 27 vCPU-minutes.", "Of these, the runs added for the analysis of the band edges (methods run: r²SCAN+rVV10) used 23 vCPU-minutes.", "A calculation may also rest on runs that weren't added for it."]}}